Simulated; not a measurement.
{"material": "amorphous SiO₂/largely crystalline HfO₂ with an oxide layer of 50% Li and 50% P", "family": "dipole layers between amorphous silica and largely crystalline hafnia", "design": {"dopant": "Li", "codopant": "P", "share": 50}, "added_cations_1e14_per_cm2": {"Li": 3.63, "P": 3.63}, "method": "Learned potentials made this structure. NEP89 quenched the two films, and PET-MAD relaxed them, and then, with every mass set to 25 u, melted the middle of the stack at 5000 K, held it at 3200 K for 4.5 ps, cooled it to 1400 K in 9 ps and then to 100 K, and relaxed it. r²SCAN at 500 eV (PAW, Γ point, dipole correction) then relaxed it for up to 12 steps, towards 0.12 eV/Å. Atoms tagged 0 stayed where the potentials put them, and those tagged 2 moved as one body. The undoped stacks' and crystalline oxides' values were calculated beforehand in the DFT code, with the same PAW files. A threshold shift is the vacuum step of a blank, which is the same stack with a layer of HfO₂, less this stack's. In trials with P alone, no chain of bonds joined the silica to the hafnia in 3 of 16 cells. The shift of such a cell is that of two separate faces with the oxide between them, and not of a bonded gate stack.", "check_against_measurements": "This method missed its check: for six elements, differences between mean shifts were 0.32 V off, where 0.25 was allowed and predicting no change gives 0.44. That supports a large change's direction, and not its size. The other quantities are unchecked. No measured shift was compared for Li. No measured shift was compared for P.", "limits": "There is no silicon channel, gate metal or fixed charge, and the layer was put at the interface by hand. The potentials have no explicit long-range electrostatics. PET-MAD's energies favour large dipoles more than r²SCAN's do, so it probably exaggerates differences between layers. The slab's free faces can set its gap. The melt's height is fixed by an assumed volume for each oxide, which the added thickness mostly repeats.", "note": "This is one small glass. Its step scatters from glass to glass by 0.6 to 1.2 V, depending on the layer, so only the mean of many is a prediction. A state's shares are as the DFT code divides it among the atoms, and another division would give other shares.", "zero_of_the_shifts": "The blank only adds HfO₂ to HfO₂, which should shift nothing, yet its vacuum step lies 0.26 ± 0.05 V from that of the stack with no layer, for an unknown cause. So the zero of these shifts is unsure by about that much, and those from the blank were mostly more negative than the measured ones.", "threshold_shift_of_all_cells_V": {"mean": -0.717, "standard_error": 0.1, "cells": 127, "mean_from_the_stack_with_no_layer": -0.445}, "r2SCAN": {"vacuum_step_hafnia_less_silica_eV": -3.28, "slab_gap_eV": 3.005, "highest_filled_state_shares": {"Si": 0.04, "O": 0.96, "Hf": 0.01, "Li": 0.0, "P": 0.0}, "lowest_empty_state_shares": {"Si": 0.0, "O": 0.41, "Hf": 0.59, "Li": 0.0, "P": 0.0}, "threshold_shift_V": 0.878, "largest_force_left_eV_per_angstrom": 0.057, "dopants": {"Li": {"effective_coordination_number": 2.47, "oxygen_bond_angstrom": 1.914, "share_of_its_oxygens_on_Si": 0.22, "share_of_its_oxygens_on_Hf": 0.56}, "P": {"effective_coordination_number": 3.92, "oxygen_bond_angstrom": 1.534, "share_of_its_oxygens_on_Si": 0.19, "share_of_its_oxygens_on_Hf": 0.62}}, "Si_O_Si_bridges": 43, "oxygens_on_one_Si": 10, "O_O_bonds": 0}, "structure_from_the_learned_potentials": {"cell_angstrom": [10.5, 10.5, 29.0], "elements": "Si O O O O O Si Si Si O O Si O O O O Si O Si O O Si Si O O O Si O O Si O O Si Si O Si O Si O O Si Si Si O O O O O Si O O O O O O O O O Si O O O Si O Si O Si O O O Si O Hf Hf Hf O O O O O O O O O O O O Hf Hf Hf O O Hf Hf Hf O Hf Hf O Hf Hf O O O O O Hf O O O Hf Hf O Hf O O O Hf O Hf O O O O O O O O Hf O O O O O O Hf Hf Hf O Hf O O O O O O O O O O O O O Li P Li P P O P Li O O Li", "tags": "11100010111010010101100000010100011110001100100101010010101101101001010122221122211221111112112221212121112211112111221221111222221221212221112211111111111111111111", "positions_angstrom": [[10.343, 6.843, 11.991], [8.945, 5.294, 10.007], [4.881, 9.619, 10.51], [1.648, 9.165, 5.786], [3.771, 7.743, 5.409], [7.476, 1.032, 6.049], [3.072, 2.633, 12.26], [8.667, 5.42, 8.463], [7.191, 5.085, 14.64], [10.422, 3.568, 11.318], [4.811, 7.668, 12.452], [5.131, 8.196, 6.196], [0.501, 10.05, 12.749], [7.151, 5.95, 8.343], [3.136, 3.356, 7.352], [7.412, 9.192, 9.946], [9.757, 3.975, 6.44], [9.299, 5.85, 12.669], [4.71, 3.02, 7.324], [6.443, 1.11, 10.455], [1.892, 4.265, 9.545], [0.182, 9.459, 6.402], [2.316, 7.725, 6.105], [6.136, 0.165, 8.072], [9.752, 8.157, 6.065], [8.655, 4.036, 7.629], [6.038, 0.501, 6.512], [10.426, 0.564, 10.405], [9.465, 2.635, 5.635], [1.223, 4.482, 11.014], [4.958, 1.707, 6.386], [1.26, 6.576, 5.686], [10.224, 6.617, 6.25], [3.981, 8.51, 11.322], [5.294, 2.09, 15.548], [5.7, 2.57, 10.371], [6.413, 4.539, 15.955], [5.891, 5.716, 7.354], [1.317, 1.88, 8.653], [0.708, 3.971, 7.157], [6.168, 10.234, 9.664], [6.354, 7.355, 12.751], [0.189, 0.71, 8.812], [9.818, 6.382, 7.822], [7.231, 8.794, 12.639], [0.458, 9.828, 7.978], [9.933, 0.17, 5.687], [4.383, 2.466, 11.346], [9.016, 1.282, 6.403], [2.412, 4.098, 12.084], [6.062, 6.858, 6.18], [9.548, 2.858, 14.996], [9.345, 1.273, 8.024], [4.539, 5.926, 8.245], [3.512, 7.554, 10.094], [2.402, 7.455, 7.715], [9.492, 8.014, 11.174], [9.585, 5.311, 5.512], [0.396, 0.918, 11.926], [4.419, 8.524, 18.549], [4.741, 8.423, 7.766], [1.877, 1.576, 11.93], [1.502, 8.935, 13.307], [5.104, 2.772, 8.868], [7.905, 8.248, 11.166], [5.697, 9.625, 5.689], [1.774, 3.389, 8.222], [0.923, 6.068, 11.068], [5.662, 4.224, 6.754], [3.031, 1.106, 15.849], [3.788, 7.325, 8.522], [6.812, 3.616, 10.794], [4.486, 4.594, 23.152], [7.986, 9.846, 23.17], [6.236, 1.929, 22.055], [7.986, 0.814, 21.777], [2.817, 10.428, 19.682], [4.685, 0.175, 14.086], [6.237, 8.552, 23.539], [4.487, 3.341, 21.567], [7.989, 8.595, 21.584], [8.402, 6.6, 17.681], [2.772, 9.042, 12.26], [6.234, 5.741, 23.584], [6.232, 0.495, 23.591], [9.599, 9.909, 19.875], [6.236, 1.498, 20.036], [0.044, 9.522, 16.367], [4.914, 10.307, 19.637], [2.761, 1.372, 17.858], [6.908, 7.009, 19.799], [4.486, 0.813, 21.77], [8.529, 4.284, 11.662], [0.681, 6.275, 18.726], [4.485, 9.848, 23.167], [0.985, 0.815, 21.77], [0.986, 4.595, 23.157], [7.836, 5.31, 19.608], [4.488, 8.593, 21.583], [5.978, 3.048, 17.149], [7.984, 4.593, 23.155], [1.184, 2.706, 17.634], [2.736, 0.498, 23.588], [6.508, 6.503, 14.104], [6.862, 9.675, 19.334], [4.038, 3.299, 17.796], [2.737, 7.184, 22.064], [9.732, 3.302, 23.53], [7.567, 1.912, 17.603], [8.705, 9.841, 17.471], [4.012, 4.139, 19.54], [1.048, 9.471, 19.576], [9.739, 8.554, 23.54], [8.405, 8.418, 19.041], [2.032, 4.901, 19.365], [1.207, 10.491, 17.733], [7.986, 6.069, 21.772], [9.735, 1.932, 22.059], [2.703, 2.446, 19.886], [9.737, 7.185, 22.065], [2.738, 5.742, 23.585], [9.69, 7.035, 20.011], [9.67, 2.011, 19.937], [9.821, 4.696, 19.163], [6.275, 4.218, 19.05], [2.737, 3.302, 23.522], [0.981, 3.342, 21.573], [9.737, 0.497, 23.592], [2.736, 1.931, 22.053], [7.985, 3.342, 21.57], [8.633, 5.53, 15.361], [9.736, 5.742, 23.585], [0.987, 6.066, 21.771], [2.383, 7.557, 19.783], [0.986, 8.592, 21.583], [8.061, 0.899, 19.226], [0.986, 9.848, 23.166], [6.236, 7.184, 22.063], [6.234, 3.3, 23.524], [0.719, 3.233, 19.439], [0.295, 8.21, 18.131], [7.789, 1.061, 14.413], [4.487, 6.067, 21.766], [2.736, 8.554, 23.537], [4.328, 6.094, 19.067], [0.098, 5.733, 16.81], [7.43, 4.12, 13.42], [9.552, 7.796, 15.764], [4.704, 0.793, 18.01], [3.519, 2.436, 13.829], [9.666, 1.608, 12.82], [1.654, 9.042, 14.945], [0.761, 7.521, 13.133], [0.207, 3.524, 16.198], [3.528, 7.313, 18.654], [2.916, 8.029, 15.83], [9.286, 6.44, 16.372], [4.15, 1.368, 14.811], [2.658, 7.035, 17.428], [9.224, 1.548, 14.357], [7.655, 0.487, 16.247], [10.045, 0.441, 15.116], [7.056, 6.824, 11.357], [6.508, 0.115, 13.368]]}, "structure_after_r2SCAN": {"cell_angstrom": [10.5, 10.5, 29.0], "elements": "Si O O O O O Si Si Si O O Si O O O O Si O Si O O Si Si O O O Si O O Si O O Si Si O Si O Si O O Si Si Si O O O O O Si O O O O O O O O O Si O O O Si O Si O Si O O O Si O Hf Hf Hf O O O O O O O O O O O O Hf Hf Hf O O Hf Hf Hf O Hf Hf O Hf Hf O O O O O Hf O O O Hf Hf O Hf O O O Hf O Hf O O O O O O O O Hf O O O O O O Hf Hf Hf O Hf O O O O O O O O O O O O O Li P Li P P O P Li O O Li", "tags": "11100010111010010101100000010100011110001100100101010010101101101001010122221122211221111112112221212121112211112111221221111222221221212221112211111111111111111111", "positions_angstrom": [[10.46, 6.94, 11.886], [8.984, 5.375, 10.001], [4.981, 9.64, 10.432], [1.648, 9.165, 5.786], [3.771, 7.743, 5.409], [7.476, 1.032, 6.049], [3.158, 2.752, 12.168], [8.667, 5.42, 8.463], [7.442, 5.352, 14.537], [10.537, 3.656, 11.223], [4.918, 7.824, 12.454], [5.131, 8.196, 6.196], [0.58, 10.177, 12.698], [7.151, 5.95, 8.343], [3.136, 3.356, 7.352], [7.542, 9.285, 9.858], [9.757, 3.975, 6.44], [9.436, 5.938, 12.572], [4.71, 3.02, 7.324], [6.515, 1.145, 10.463], [1.992, 4.301, 9.504], [0.182, 9.459, 6.402], [2.316, 7.725, 6.105], [6.136, 0.165, 8.072], [9.752, 8.157, 6.065], [8.655, 4.036, 7.629], [6.038, 0.501, 6.512], [10.435, 0.593, 10.396], [9.465, 2.635, 5.635], [1.324, 4.583, 10.945], [4.958, 1.707, 6.386], [1.26, 6.576, 5.686], [10.224, 6.617, 6.25], [4.085, 8.574, 11.255], [5.584, 2.386, 15.23], [5.792, 2.617, 10.328], [6.774, 4.801, 15.898], [5.891, 5.716, 7.354], [1.317, 1.88, 8.653], [0.708, 3.971, 7.157], [6.259, 10.284, 9.634], [6.483, 7.554, 12.686], [0.189, 0.71, 8.812], [9.818, 6.382, 7.822], [7.39, 8.966, 12.539], [0.458, 9.828, 7.978], [9.933, 0.17, 5.687], [4.494, 2.58, 11.32], [9.016, 1.282, 6.403], [2.49, 4.216, 12.047], [6.062, 6.858, 6.18], [9.769, 3.192, 14.78], [9.345, 1.273, 8.024], [4.539, 5.926, 8.245], [3.579, 7.556, 10.106], [2.402, 7.455, 7.715], [9.618, 8.112, 11.08], [9.585, 5.311, 5.512], [0.499, 1.033, 11.844], [4.907, 8.902, 18.168], [4.741, 8.423, 7.766], [1.984, 1.675, 11.818], [1.62, 9.055, 13.146], [5.104, 2.772, 8.868], [8.038, 8.358, 11.077], [5.697, 9.625, 5.689], [1.774, 3.389, 8.222], [1.033, 6.168, 10.962], [5.662, 4.224, 6.754], [3.478, 1.128, 15.682], [3.788, 7.325, 8.522], [6.943, 3.63, 10.735], [5.022, 4.938, 22.816], [8.522, 10.191, 22.834], [6.771, 2.274, 21.719], [8.522, 1.159, 21.442], [3.329, 10.782, 19.325], [5.034, 0.42, 13.782], [6.773, 8.897, 23.203], [5.023, 3.686, 21.231], [8.525, 8.94, 21.249], [8.823, 6.919, 17.455], [2.866, 9.191, 12.114], [6.769, 6.086, 23.248], [6.768, 0.84, 23.255], [10.107, 10.224, 19.614], [6.771, 1.842, 19.72], [0.456, 9.846, 16.133], [5.427, 10.67, 19.316], [3.213, 1.694, 17.599], [7.368, 7.306, 19.536], [5.022, 1.158, 21.434], [8.644, 4.33, 11.613], [1.174, 6.615, 18.346], [5.021, 10.193, 22.831], [1.521, 1.16, 21.435], [1.521, 4.94, 22.821], [8.297, 5.609, 19.244], [5.024, 8.938, 21.247], [6.353, 3.176, 16.89], [8.52, 4.938, 22.819], [1.691, 3.066, 17.304], [3.272, 0.843, 23.252], [6.692, 6.748, 14.06], [7.33, 9.998, 19.109], [4.444, 3.639, 17.498], [3.273, 7.528, 21.728], [10.268, 3.646, 23.194], [8.033, 2.155, 17.302], [9.118, 10.134, 17.289], [4.516, 4.516, 19.2], [1.541, 9.805, 19.253], [10.275, 8.899, 23.204], [8.859, 8.731, 18.824], [2.518, 5.267, 19.02], [1.561, 10.9, 17.507], [8.522, 6.414, 21.436], [10.271, 2.277, 21.723], [3.195, 2.803, 19.584], [10.273, 7.53, 21.729], [3.273, 6.087, 23.249], [10.239, 7.386, 19.692], [10.198, 2.351, 19.606], [10.303, 5.041, 18.822], [6.715, 4.512, 18.797], [3.273, 3.647, 23.187], [1.517, 3.686, 21.237], [10.273, 0.842, 23.256], [3.272, 2.276, 21.717], [8.521, 3.687, 21.234], [8.921, 5.859, 15.153], [10.271, 6.087, 23.249], [1.523, 6.411, 21.435], [2.913, 7.921, 19.447], [1.522, 8.937, 21.247], [8.599, 1.2, 18.919], [1.522, 10.193, 22.83], [6.772, 7.529, 21.727], [6.77, 3.645, 23.188], [1.219, 3.603, 19.1], [0.807, 8.552, 17.809], [8.05, 1.275, 14.365], [5.023, 6.412, 21.43], [3.272, 8.899, 23.201], [4.838, 6.465, 18.702], [0.492, 6.119, 16.457], [7.535, 4.319, 13.358], [9.825, 8.171, 15.521], [5.246, 1.237, 17.723], [3.599, 2.558, 13.736], [9.794, 1.79, 12.701], [1.916, 9.219, 14.756], [0.892, 7.634, 13.022], [0.653, 3.816, 15.808], [4.03, 7.681, 18.295], [3.338, 8.215, 15.41], [9.637, 6.79, 16.091], [4.47, 1.552, 14.571], [3.135, 7.38, 17.093], [9.451, 1.833, 14.253], [7.962, 0.597, 16.095], [10.39, 0.827, 14.999], [7.141, 6.972, 11.298], [6.834, 0.378, 13.114]]}, "run_times": ["melt and quench of 2 cells with the learned potential PET-MAD, 64 runs (164 atoms): 2,331 to 5,961 s each on 4 vCPUs (AMD EPYC, Intel Xeon).", "r²SCAN relaxation, 128 runs (164 atoms): 110 to 1,378 s each on 16 vCPUs (AMD EPYC, Intel Xeon).", "HSE06 single point, 4 runs (164 atoms): 411 to 694 s each on 16 vCPUs (AMD EPYC, Intel Xeon)."]}